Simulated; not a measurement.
{"formula": "NH4F·NH3", "space_group": "Pca2_1", "property": "relaxed structure and formation energy", "method": {"name": "r²SCAN+rVV10", "program": "dft", "known_error": "On molecular and organic crystals with hydrogen in our tests, none with a Hubbard U, it put 14 formation energies 0.1 eV per atom below their measured enthalpies, and made volumes 5% too small, on average. Its competing phases and elements may have used any of our builds. Put on one zero, their energies agreed within 0.13 meV per atom in nine of ten, but about one magnetic run in fifty ended in another state."}, "notes": ["A learned potential took the relaxation's first steps, and DFT finished it. No distortion of lower symmetry was looked for, except any that an order of spins or orbitals brings, so the crystal may be unstable against one.", "The hull is built from a list of measured and predicted phases of these elements, in the same method. Most of those were relaxed by a learned potential and then loosely by DFT, which in a few left the potential's cell as it was.", "The formation energy leaves out zero-point energy, which matters with so much hydrogen, and in our tests those of compounds rich in N–H bonds lay 0.06 to 0.19 eV per atom below their measured enthalpies.", "The cohesive energy is relative to free atoms, and not to free molecules.", "A label such as N1 counts that element's sites, in the structure's order.", "The formation energy is relative to N₂ molecules, H₂ molecules and F₂ molecules.", "Our list of phases has no other structure of this formula, so none was compared.", "In a crystal of molecules, the gap in r²SCAN+rVV10 was typically 35 to 45% narrower than by G₀W₀ in our tests."], "values": {"formation_energy_eV_per_atom": -0.725, "energy_above_hull_meV_per_atom": 0, "cohesive_energy_eV_per_atom": 3.41, "band_gap_eV": 5.3, "gap_is_direct": true, "least_direct_gap_eV": 5.3, "density_g_per_cm3": 1.09, "volume_Å3_per_atom": 8.24, "magnetic_order": "none", "dimensions_of_bonding": 0, "is_polar": true, "nearest_neighbours_Å": {"N–H": 1.02, "H–F": 1.67}, "neighbours": {"N1": "4 H (3 at 1.04 and 1 at 1.06 Å)", "N2": "3 H at 1.02 Å", "H1, H4 and H7": "1 N at 1.04 Å, facing 1 F at 1.67 to 1.68 Å (N–H···F 172 to 175°)", "H2, H3 and H6": "1 N at 1.02 Å, facing 1 F at 1.98 to 1.99 Å (N–H···F 161 to 167°)", "H5": "1 N at 1.06 Å, facing 1 N at 1.76 Å (N–H···N 177°)", "F": "3 H (1 at 1.67 and 2 at 1.68 Å)"}, "lowest_mixture_of_other_formulas": [{"formula": "NH4F", "space_group": "P-43m", "share_of_atoms": 0.6, "formation_energy_eV_per_atom": -0.962, "structure_is_from": "our own calculations"}, {"formula": "NH3", "space_group": "P2_13", "share_of_atoms": 0.4, "formation_energy_eV_per_atom": -0.365, "structure_is_from": "the Materials Project"}], "energy_above_that_mixture_meV_per_atom": -2}, "structure": {"cell": {"a": 8.044, "b": 5.58, "c": 7.344}, "sites": [["N", "4a", 0.1654, 0.0554, 0], ["N", "4a", 0.1627, 0.4677, 0.381], ["H", "4a", 0.0612, 0.1011, 0.076], ["H", "4a", 0.0596, 0.4112, 0.3126], ["H", "4a", 0.1259, 0.5723, 0.4874], ["H", "4a", 0.1318, 0.9568, 0.8858], ["H", "4a", 0.2269, 0.2143, 0.9565], ["H", "4a", 0.2317, 0.5733, 0.2966], ["H", "4a", 0.2477, 0.9552, 0.078], ["F", "4a", 0.1051, 0.8029, 0.6915]], "relaxed_in": "r²SCAN+rVV10", "before_relaxation": {"source": "a calculated one from the Materials Project", "space_group": "Pca2_1", "cell": {"a": 8.048, "b": 5.63, "c": 7.368}, "sites": [["N", "4a", 0.1637, 0.0534, 0], ["N", "4a", 0.1666, 0.4635, 0.3845], ["H", "4a", 0.059, 0.099, 0.0752], ["H", "4a", 0.0636, 0.4081, 0.3158], ["H", "4a", 0.1298, 0.5672, 0.4907], ["H", "4a", 0.131, 0.9556, 0.8856], ["H", "4a", 0.2253, 0.2115, 0.9572], ["H", "4a", 0.2359, 0.5685, 0.3006], ["H", "4a", 0.2456, 0.954, 0.0784], ["F", "4a", 0.1059, 0.8031, 0.6915]]}}, "notes_on_the_results": {"notes": ["The strongest bonds, judged by their lengths, form separate NH₄ and NH₃ groups and single F atoms, and the shortest contact between those is H–F at 1.67 Å. Between atoms other than H it is N–F at 2.71 Å.", "The NH₄F in the mixture lies 11 meV per atom below a measured form, which is in space group P6_3mc (COD 2107259).", "The relaxed crystal is itself among the listed phases, one from the Materials Project, and the Materials Project or the COD lists a sample in its space group.", "No moments survive from a start with parallel spins.", "The band gap is direct, at Γ."]}, "run_times": {"relaxation_and_ground_state": ["The learned potential PET-MAD, first guess at the structure, which DFT may not use (40 atoms): 19 s on 4 vCPUs (AMD EPYC).", "r²SCAN+rVV10 single point (40 atoms, 36 k-points, spin-polarised): 10 s on 16 vCPUs (AMD EPYC).", "r²SCAN+rVV10 relaxation, 2 runs (40 atoms): 10 s (120 k-points, 2 steps) and 13 s (36 k-points, 8 steps) on 16 vCPUs (AMD EPYC).", "r²SCAN+rVV10 single point with band energies, 2 runs (40 atoms, 36 k-points): 11 s (bands at 4 k-points) and 12 s (bands at 55 k-points) on 16 vCPUs (AMD EPYC).", "Together these used 16 vCPU-minutes."]}}